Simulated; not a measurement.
{"formula": "BaPdZnAl", "space_group": "R3m", "property": "electric field gradients and quadrupole couplings", "method": {"name": "r²SCAN", "program": "our DFT code", "known_error": "In our tests on 74 crystals, 83 quadrupole couplings of various elements lay typically 10% from the measured ones, and within 25% four times in five, though small ones can be far off."}, "notes": ["The gradients are for atoms at rest. Vzz is the tensor's principal value of largest size. A coupling is the size of eQVzz/h, for the isotope's tabulated quadrupole moment Q (Stone, IAEA, INDC(NDS)-0833, 2021).", "The gradient at Pd is what is left of large parts that cancel. In our repeats of gradients over 0.3 × 10²¹ V/m² that passed our other checks, our DFT code's and VASP's sizes differed by over a quarter at 3 of 36 sites of Pd and 12 of 55 of Pt."], "caution": "Some of these results are doubtful; see the notes after them.", "values": {"sites": {"Ba": {"Vzz_1e21_V_per_m2": -13.7, "asymmetry": 0.0, "isotope": "137Ba", "quadrupole_coupling_size_MHz": 78.2, "highest_NQR_line_MHz": 39.1}, "Pd": {"Vzz_1e21_V_per_m2": 5.62, "asymmetry": 0.0, "isotope": "105Pd", "quadrupole_coupling_size_MHz": 89.7, "highest_NQR_line_MHz": 26.9}, "Zn": {"Vzz_1e21_V_per_m2": 9.62, "asymmetry": 0.0, "isotope": "67Zn", "quadrupole_coupling_size_MHz": 28.4, "highest_NQR_line_MHz": 8.52}, "Al": {"Vzz_1e21_V_per_m2": 3.58, "asymmetry": 0.0, "Vzz_axis": "along c", "isotope": "27Al", "quadrupole_coupling_size_MHz": 12.7, "highest_NQR_line_MHz": 3.81}}}, "structure": {"cell": {"a": 4.393, "c": 17.871}, "sites": [["Ba", "3a", 0, 0, 0], ["Pd", "3a", 0, 0, 0.4921], ["Zn", "3a", 0, 0, 0.1894], ["Al", "3a", 0, 0, 0.8087]], "relaxed_in": "r²SCAN", "starting_structure": "a calculated one from the Alexandria database"}, "ground_state": {"method": "r²SCAN", "program": "our DFT code", "energy_above_hull_meV_per_atom": 52, "magnetic_order": "none"}, "notes_on_the_results": {"notes": ["By Löwdin's projections, Al's p orbital along the axis of Vzz holds 0.77 electrons, and the two across it 0.94 each on average. These counts move charge from anions to cations, so they compare only between sites with like neighbours, and to about 0.03 electron. In our tests an imbalance of under 0.2 electron followed the gradient poorly.", "At Ba, Pd and Zn, a coarser mesh of k-points may change the gradient by up to a quarter, or by 0.04 × 10²¹ V/m² where it is small."]}, "run_times": {"this_property": ["Our DFT code, r²SCAN single point with electric field gradients, 2 runs (4 atoms): 12 s (5,324 k-points) and 29 s (12,800 k-points) on 16 vCPUs (AMD EPYC).", "Our DFT code, r²SCAN single point (4 atoms, 2,560 k-points): 49 s on 4 vCPUs (Intel Xeon).", "Together these used 14 vCPU-minutes."]}}